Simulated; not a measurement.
{"series": "Rh(cod)(Cp)* → Rh(cyclo[CCHCHCHCH])(cod)* + H* (cod is 1,5-cyclooctadiene, C8H12) (Cp is cyclopentadienyl, C5H5) on Rh(111)", "what_changes": "the layer that covers the face", "about": "These values are gathered from the members' own records, and the series may have further members that aren't given here. A pair of members is compared in the methods that have both. The methods disagree on it if two put it in opposite orders, each by more than any stated margin, and it's otherwise too close to tell if one is within that margin. Signs are counted likewise. A percentage is null where the mean size is within the margin. Agreement between methods doesn't show that they're right.", "quantities": [{"quantity": "the top above the free molecule, in eV", "methods_and_checks": ["Plane-wave PAW DFT. rev-vdW-DF2 made the structures and vibrations, from starts that learned potentials proposed, and r²SCAN+rVV10, optB88-vdW and RPBE are single points on those structures. optB88-vdW is close kin to rev-vdW-DF2, so their agreement shows little. RPBE has no dispersion, so it binds large fragments too weakly, to the slab and to each other. A star marks what is adsorbed. Energies are electronic, with no zero-point energy unless they say so. PET-MAD ran with D3 dispersion. A covered cell keeps its whole layer, and no barrier to getting through that is counted. Against 15 barriers of small molecules on Ru, Rh, Ir and NiAl, derived from measurements (three are those of functionals that match molecular beams, one of them RPBE), the mean absolute error was 0.41 eV (46% of the mean size) in rev-vdW-DF2, 0.50 (55%) in r²SCAN+rVV10, 0.35 (39%) in optB88-vdW and 0.16 (18%) in RPBE. On average rev-vdW-DF2 put the 7 from the gas 0.56 eV (77%) too low, the 5 splittings on the surface 0.29 eV (31%) too low and the 3 recombinations 0.28 eV (22%) too high. In rev-vdW-DF2, 29 differences between them of over 0.2 eV (0.87 on average) were 58% off, and 86% had the right sign. So rev-vdW-DF2 missed our pass mark (0.2 eV and 25%, with differences under 50% off and 85% right in sign). RPBE met it. Trends between faces are barely tested. No measured case had a halogen, a precursor or a large ligand, or was on Mo or a silicide. That check is of clean faces. Among spectators only two values were checked, water's binding among O on Ru and CO's barrier to burning among O on Rh (with 0.44 of a layer, against the measured 0.5), and the mean absolute error was 0.18 eV (20% of the mean size) in rev-vdW-DF2, 0.33 (37%) in r²SCAN+rVV10, 0.18 (21%) in optB88-vdW and 0.27 (30%) in RPBE. These are too few for a pass."], "members": [{"member": "none", "rev-vdW-DF2": -1.04, "r²SCAN+rVV10": -1.4, "optB88-vdW": -1.05, "RPBE": 0.83}, {"member": "(Cp)*, 2 in the cell, or 1.3 a nm² (Cp is cyclopentadienyl, C5H5)", "note": "Its own record lists doubts.", "rev-vdW-DF2": -0.88, "r²SCAN+rVV10": -1.22, "optB88-vdW": -0.99, "RPBE": 1.06}, {"member": "NH*, 6 in the cell, or 3.8 a nm²", "note": "Its own record lists doubts.", "rev-vdW-DF2": -0.74, "r²SCAN+rVV10": -1.1, "optB88-vdW": -0.85, "RPBE": 1.09}, {"member": "H*, 8 in the cell, or 5.1 a nm²", "note": "Its own record lists doubts.", "rev-vdW-DF2": -1.0, "r²SCAN+rVV10": -1.35, "optB88-vdW": -1.06, "RPBE": 0.9}, {"member": "O*, 8 in the cell, or 5.1 a nm²", "note": "Its own record lists doubts.", "rev-vdW-DF2": -0.9, "r²SCAN+rVV10": -1.27, "optB88-vdW": -0.95, "RPBE": 1.08}, {"member": "NH*, 9 in the cell, or 5.7 a nm²", "note": "Its own record lists doubts.", "rev-vdW-DF2": -0.17, "r²SCAN+rVV10": -0.53, "optB88-vdW": -0.28, "RPBE": 1.77}, {"member": "CO*, 12 in the cell, or 7.6 a nm²", "note": "Its own record lists doubts.", "rev-vdW-DF2": -1.55, "r²SCAN+rVV10": -1.95, "optB88-vdW": -1.55, "RPBE": 1.02}, {"member": "O*, 12 in the cell, or 7.6 a nm²", "note": "Its own record lists doubts. ", "rev-vdW-DF2": -0.8, "r²SCAN+rVV10": -1.11, "optB88-vdW": -0.95, "RPBE": 1.1}, {"member": "H*, 16 in the cell, or 10.2 a nm²", "note": "Its own record lists doubts.", "rev-vdW-DF2": -0.94, "r²SCAN+rVV10": -1.33, "optB88-vdW": -0.96, "RPBE": 0.94}], "agreement": {"margin": 0.05, "all methods but RPBE": {"on_each_member's_sign": {"agree": 9, "disagree": 0}, "on_each_pair's_order": {"agree": 27, "disagree": 0, "too_close_to_tell": 9}}, "all methods": {"on_each_member's_sign": {"agree": 0, "disagree": 9}, "on_each_pair's_order": {"agree": 21, "disagree": 3, "too_close_to_tell": 12}}, "r²SCAN+rVV10 against rev-vdW-DF2": {"on_each_member's_sign": {"agree": 9, "disagree": 0}, "on_each_pair's_order": {"agree": 31, "disagree": 0, "too_close_to_tell": 5}, "mean_difference": -0.36, "mean_absolute_difference_as_percent_of_the_mean_size": 40.4, "mean_absolute_difference_in_changes_between_members_as_percent_of_their_mean_size": 8.0}, "optB88-vdW against rev-vdW-DF2": {"on_each_member's_sign": {"agree": 9, "disagree": 0}, "on_each_pair's_order": {"agree": 29, "disagree": 0, "too_close_to_tell": 7}, "mean_difference": -0.0689, "mean_absolute_difference_as_percent_of_the_mean_size": 7.7, "mean_absolute_difference_in_changes_between_members_as_percent_of_their_mean_size": 16.6}, "RPBE against rev-vdW-DF2": {"on_each_member's_sign": {"agree": 0, "disagree": 9}, "on_each_pair's_order": {"agree": 23, "disagree": 3, "too_close_to_tell": 10}, "mean_difference": 1.98, "mean_absolute_difference_as_percent_of_the_mean_size": 222.1, "mean_absolute_difference_in_changes_between_members_as_percent_of_their_mean_size": 50.1}}}]}